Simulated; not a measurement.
{"formula": "TiNb2V2B6", "space_group": "Cmmm", "property": "electric field gradients and quadrupole couplings", "method": {"name": "r²SCAN", "program": "dft", "known_error": "In our tests on 74 crystals, 83 quadrupole couplings of various elements lay typically 10% from the measured ones, and within 25% four times in five, though small ones can be far off."}, "notes": ["The gradients are for atoms at rest. Vzz is the tensor's principal value of largest size. A coupling is the size of eQVzz/h, for the isotope's tabulated quadrupole moment Q (Stone, IAEA, INDC(NDS)-0833, 2021). A site's number counts its element's sites in the structure's order."], "caution": "Some of these results are doubtful; see the notes after them.", "structure": {"cell": {"a": 3.059, "b": 22.099, "c": 3.184}, "sites": [["Ti", "2a", 0, 0, 0], ["Nb", "4j", 0, 0.1911, 0.5], ["V", "4i", 0, 0.3883, 0], ["B", "4i", 0, 0.2725, 0], ["B", "4j", 0, 0.0818, 0.5], ["B", "4j", 0, 0.4602, 0.5]], "relaxed_in": "r²SCAN", "starting_structure": "a calculated one from the Open Quantum Materials Database"}, "values": {"sites": {"Ti": {"Vzz_1e21_V_per_m2": 1.52, "asymmetry": 0.73, "isotope": "49Ti", "quadrupole_coupling_size_MHz": 9.06, "highest_NQR_line_MHz": 1.83}, "Nb": {"Vzz_1e21_V_per_m2": 2.24, "asymmetry": 0.24, "isotope": "93Nb", "quadrupole_coupling_size_MHz": 17.3, "highest_NQR_line_MHz": 2.87}, "V": {"Vzz_1e21_V_per_m2": 1.4, "asymmetry": 0.28, "isotope": "51V", "quadrupole_coupling_size_MHz": 1.77, "highest_NQR_line_MHz": 0.375}, "B1": {"Vzz_1e21_V_per_m2": -0.31, "asymmetry": 0.15, "Vzz_axis": "along c", "isotope": "11B", "quadrupole_coupling_size_MHz": 0.303, "highest_NQR_line_MHz": 0.152}, "B2": {"Vzz_1e21_V_per_m2": -0.14, "asymmetry": 0.67, "Vzz_axis": "along b", "isotope": "11B", "quadrupole_coupling_size_MHz": 0.14, "highest_NQR_line_MHz": 0.075}, "B3": {"Vzz_1e21_V_per_m2": -0.15, "asymmetry": 0.72, "Vzz_axis": "along b (towards a neighbouring B)", "isotope": "11B", "quadrupole_coupling_size_MHz": 0.146, "highest_NQR_line_MHz": 0.079}}}, "ground_state": {"method": "r²SCAN", "program": "dft", "energy_above_hull_meV_per_atom": 44, "magnetic_order": "none"}, "notes_on_the_results": {"notes": ["By Löwdin's projections, B1's p orbital along the axis of Vzz holds 0.92 electrons, and the two across it 0.86 each on average; B2's p orbital along the axis of Vzz holds 0.94 electrons, and the two across it 0.89 each on average; B3's p orbital along the axis of Vzz holds 0.88 electrons, and the two across it 0.90 each on average. These counts move charge from anions to cations, so they compare only between sites with like neighbours, and to about 0.03 electron. In our tests an imbalance of under 0.2 electron followed the gradient poorly.", "At Ti, Nb and V, a coarser mesh of k-points may change the gradient by up to a quarter, or by 0.04 × 10²¹ V/m² where it is small."]}, "run_times": {"this_property": ["r²SCAN single point with electric field gradients, 2 runs (11 atoms): 7 s (960 k-points) and 14 s (2,520 k-points) on 16 vCPUs (AMD EPYC).", "r²SCAN single point (11 atoms, 960 k-points): 9 s on 16 vCPUs (AMD EPYC).", "Together these used 8.0 vCPU-minutes."]}}